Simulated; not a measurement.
{"formula": "Sc2CoNiGa4", "space_group": "Amm2", "property": "optical response and colour of a metal", "method": {"name": "r²SCAN", "program": "dft", "known_error": "In our tests on 21 metals, its reflectance near 633 nm missed the measured one by 4 percentage points in the median, but by 19 to 28 in copper, TiN and AuAl₂, and in an earlier test by 38 in VN."}, "notes": ["The spectrum is that of independent particles, without local fields or spin–orbit coupling. The free electrons' damping isn't calculated, but taken as 0.1 eV. The transitions between bands are smeared by 0.1 eV, and their lifetimes, which would smooth peaks and dips, are left out.", "A reflectance is a flat surface's at normal incidence, and the colour is that of its mirror reflection in daylight. They and ε are means over polarisations. The film is free-standing and has that mean ε, and the sunlight is AM1.5G. The sphere is far smaller than the wavelength, and a value for a range is a mean over photon energy.", "The lowest plasmon is taken as the first energy at which ε₁ rises through zero with an ε₂ under 2, or under 5 if that zero is sharp. The strongest peak of energy loss can lie far higher. Over 8 eV ε₁ often grazes zero, so the plasmon can be many eV wide, and another zero could have counted. Its energy hasn't been tested against measurement.", "The remaining notes are on the crystal's structure and ground state.", "r²SCAN puts the magnetic metals Cr, Fe and Co too low in energy beside many of their compounds, so one that has been made can seem unstable, most of all where that element is among its competing phases."], "structure": {"cell": {"a": 6.471, "b": 3.992, "c": 9.467}, "sites": [["Sc", "2a", 0, 0, 0], ["Sc", "2b", 0.5, 0, 0.1456], ["Co", "2a", 0, 0, 0.2783], ["Ni", "2b", 0.5, 0, 0.8642], ["Ga", "4c", 0.1987, 0, 0.712], ["Ga", "4c", 0.3005, 0, 0.4308]], "relaxed_in": "r²SCAN", "starting_structure": "a calculated one from the Open Quantum Materials Database"}, "values": {"unscreened_plasma_energy_of_free_electrons_eV": 4.02, "least_unscreened_plasma_energy_over_polarisations_eV": 3.4, "polarisation_of_plasmon_and_onset": "along b", "lowest_plasmon_eV": 15.17, "interband_onset_eV": null, "reflectance_percent": {"450 nm": 49, "550 nm": 50, "633 nm": 54, "650 nm": 55}, "permittivity_at_633_nm": {"ε1": -0.77, "ε2": 19}, "interband_ε2": {"0.5 eV": 50, "0.75 eV": 29, "1 eV": 20, "1.25 eV": 23, "1.5 eV": 24, "2 eV": 18, "3 eV": 12, "5 eV": 11}, "plasmonic_quality_−ε1/ε2_at_633_nm": 0.04, "colour_CIELAB": {"L*": 76, "a*": 1, "b*": 2, "C*": 2}, "sunlight_absorbed_by_an_opaque_piece_percent": 45, "daylight_through_a_10_nm_film_percent": 25, "width_of_hyperbolic_range_eV": 0.0, "absorption_of_a_small_sphere_in_water_um2_per_um3": {"400 to 700 nm": 16, "700 to 1350 nm": 5.6}, "mean_interband_ε2_from_800_to_2500_nm": 26}, "ground_state": {"method": "r²SCAN", "program": "dft", "energy_above_hull_meV_per_atom": 11, "magnetic_order": "none"}, "notes_on_the_results": {"notes": ["The free electrons' plasma energy is 4.02 eV (3.4 along a, 4.6 along b and 3.9 along c). The plasmon is given for light polarised along b, where the crystal conducts best. That polarisation's ε₁ first rises through zero at 2.17 eV, but with an ε₂ of 13 that is too damped to count as a plasmon. The lowest zero that is sharp, or has little loss, is the plasmon at 15.17 eV.", "For light polarised along b, the ε₂ of the transitions between bands is already over 1 at 0.3 eV, the lowest energy that is looked at, so no onset is given. A clear window, in which it stays under 1 just above the plasmon, is looked for only where the plasmon lies under 5 eV.", "At 633 nm, by axis, ε is −1.2 + 19i along a, −1.7 + 15i along b and 0.64 + 23i along c. Depending on the polarisation, it reflects 54% along a, 52% along b and 56% along c, a contrast of 4 points.", "The absorption of a small sphere of it in water has no strong, clear peak between 0.5 and 5 eV, but rises to 49 μm² per μm³ by 5 eV. The sphere's plasmon needs ε₁ near −3.5 and a small ε₂.", "From 2.34 eV to 4.74 eV, ε₁ is negative for one polarisation and positive for another, and that is the widest of several such stretches. But to count as hyperbolic it has to be larger in size than ε₂ in both, and no such range is 0.05 eV wide. Within that stretch it comes nearest at 3.48 eV, where ε is −3.4 + 11i along a, 4.5 + 12i along b and 2.3 + 13i along c."]}, "run_times": {"this_property": ["r²SCAN single point with independent-particle optics (8 atoms, 540 k-points, 58 empty bands): 38 min on 4 vCPUs (AMD EPYC)."]}}